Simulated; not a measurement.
{"formula": "BiInTe3", "space_group": "P2_1/m", "property": "refractive index and optical absorption", "method": {"name": "r²SCAN+rVV10 by independent particles, moved to HSE06's gap, without excitons, local fields, phonons or spin–orbit coupling", "program": "dft", "known_error": "In our test on PbTe, whose gap spin–orbit coupling nearly closes, this method falsely made it a solar cell of 28% efficiency."}, "notes": ["If p, d or f levels of Bi and Te form a band edge, spin–orbit coupling mixes them, which can brighten a weak or forbidden transition, though not one that parity forbids, and can shrink the spread between polarisations.", "The onsets share the error of HSE06's gap. In our tests on 56 compounds of Tl, Pb or Bi, HSE06 without spin–orbit coupling missed the measured gap by 0.5 eV on average, and was usually too wide.", "Coordinates of k are in the reciprocal axes of the conventional cell.", "The remaining notes are on the crystal's structure and ground state.", "The ground state's two gaps alone don't show whether spin–orbit coupling has inverted the bands.", "Without spin–orbit coupling, the gap in r²SCAN+rVV10 of a compound of Pb, Bi or Po can be far wider than the real one, as it is in PbTe and Bi₂Te₃.", "With spin–orbit coupling a gap in r²SCAN+rVV10 is usually too narrow, unless the bands are inverted, so it needn't be nearer the real one than the gap without."], "caution": "Some of these results are doubtful; see the notes after them.", "values": {"refractive_index_at_long_wavelengths": 3.45, "electronic_permittivity": 11.9, "refractive_index_at_589_nm": 4.06, "refractive_index_at_589_nm_by_polarisation": {"at 29° from a": 3.89, "along b": 4.15, "at 29° from c": 4.2}, "birefringence_at_long_wavelengths": 0.637, "birefringence_at_589_nm": 0.317, "abbe_number": null, "onset_of_direct_absorption_at_1_per_μm_eV": 1.13, "onset_above_band_gap_eV": 0.43, "onset_of_direct_absorption_at_10_per_μm_eV": 1.75, "direct_absorption_at_589_nm_per_μm": 24, "efficiency_of_an_ideal_solar_cell_0.5_μm_thick_by_direct_absorption_percent": 17.3}, "structure": {"cell": {"a": 8.136, "b": 4.28, "c": 11.215, "beta": 89.6}, "sites": [["Bi", "2e", 0.2075, 0.25, 0.4351], ["In", "2e", 0.4416, 0.25, 0.8756], ["Te", "2e", 0.0151, 0.25, 0.6734], ["Te", "2e", 0.5078, 0.25, 0.6381], ["Te", "2e", 0.7371, 0.25, 0.0193]], "relaxed_in": "r²SCAN+rVV10", "starting_structure": "a calculated one from the Alexandria database"}, "ground_state": {"method": "r²SCAN+rVV10", "program": "dft", "energy_above_hull_meV_per_atom": 109, "magnetic_order": "none"}, "notes_on_the_results": {"notes": ["Spin–orbit coupling takes much of HSE06's gap, so this spectrum, which lacks it, may be far from the real one.", "Every transition is moved up by 0.26 eV, which makes the least direct gap 0.72 eV, as in HSE06. That is also its band gap, to within 0.02 eV.", "The transition across r²SCAN+rVV10's least direct gap, at a point near k = (0, 0, 0.17), is weak: its Kane energy 2|p|²/m is 0.02 eV, as a mean over polarisations. The first transition at that point whose mean Kane energy is 1 eV or more lies 0.43 eV higher.", "Direct absorption that is under 1 per μm, but can still matter in a thick piece, begins at the least direct gap of 0.72 eV.", "Some polarisation reaches 1 per μm at 1.12 eV, and at 1.63 eV all of them do, a spread of 0.51 eV. The first polarisation lies along a and the last along c, 87° apart.", "Up to 8 eV, the mean ε₂, smoothed, has a peak of 15 at 3.8 eV.", "Light of 589 nm lies above the direct gap, so the index there is the real part of a complex one, which we haven't tested and which can change fast with the wavelength. The mean index doesn't rise from 656 nm to 486, where it is 4.21 and 3.99, so it has no Abbe number.", "Sunlight (AM1.5G) offers 60.5 mA/cm² above the band gap of 0.70 eV, of which a film 500 nm thick on a mirror, with no reflection at its front, absorbs 44.8. With only the radiative loss of a perfect absorber with that gap, a film's efficiency would be 17.3%.", "Spin–orbit coupling, which is left out, narrows the least direct gap by 0.42 eV, and may move the onsets by as much. A solar cell's efficiency could be far from this one.", "Spin–orbit coupling may invert these bands, which would make this spectrum's edge false.", "The remaining notes are on the crystal's structure and ground state.", "Started from a learned potential's guess instead, DFT relaxes the crystal into another form, with space group P2_1/m and 39.40 Å³ per atom, which is 39 meV per atom lower.", "Another structure of this formula, one built by analogy in space group P2_1/m too but with its atoms arranged differently, lies 77 meV per atom below the crystal."]}, "run_times": {"this_property": ["HSE06 single point with band energies (10 atoms, 48 k-points, bands at 7 k-points): 50 s on 32 vCPUs (AMD EPYC).", "r²SCAN+rVV10 single point with independent-particle optics, 2 runs (10 atoms, 96 k-points): 16 s (1 k-point for the optics, 15 empty bands) and 3.1 min (66 empty bands) on 16 vCPUs (AMD EPYC).", "Together these used 81 vCPU-minutes."]}}